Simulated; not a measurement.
{"formula": "Cu3Au12Al", "space_group": "P4/mmm", "property": "electric field gradients and quadrupole couplings", "method": {"name": "r²SCAN", "program": "dft", "known_error": "These runs use's own PAW data, which differ from the ground state's."}, "notes": ["The gradients are for atoms at rest. Vzz is the tensor's principal value of largest size. A coupling is the size of eQVzz/h, for the isotope's tabulated quadrupole moment Q (Stone, IAEA, INDC(NDS)-0833, 2021). A site's number counts its element's sites in the structure's order.", "Spin–orbit coupling is left out, which can move the gradients at and beside Au. In our tests it moved some heavy elements' by next to nothing, and Bi's in Bi₂Se₃ by over half."], "caution": "Some of these results are doubtful; see the notes after them.", "values": {"sites": {"Cu1": {"Vzz_1e21_V_per_m2": null}, "Cu2": {"Vzz_1e21_V_per_m2": null}, "Au1": {"Vzz_1e21_V_per_m2": -5.07, "asymmetry": 0.0, "Vzz_axis": "along c", "isotope": "197Au", "quadrupole_coupling_size_MHz": 67.0, "highest_NQR_line_MHz": 33.5}, "Au2": {"Vzz_1e21_V_per_m2": -10.4, "asymmetry": 0.0, "Vzz_axis": "along c", "isotope": "197Au", "quadrupole_coupling_size_MHz": 138, "highest_NQR_line_MHz": 69.0}, "Au3": {"Vzz_1e21_V_per_m2": -4.96, "asymmetry": 0.0, "Vzz_axis": "along c", "isotope": "197Au", "quadrupole_coupling_size_MHz": 65.6, "highest_NQR_line_MHz": 32.8}, "Au4": {"Vzz_1e21_V_per_m2": -5.84, "asymmetry": 0.07, "Vzz_axis": "at right angles to c", "isotope": "197Au", "quadrupole_coupling_size_MHz": 77.2, "highest_NQR_line_MHz": 38.7}, "Au5": {"Vzz_1e21_V_per_m2": -7.07, "asymmetry": 0.08, "Vzz_axis": "at right angles to c", "isotope": "197Au", "quadrupole_coupling_size_MHz": 93.4, "highest_NQR_line_MHz": 46.8}, "Al": {"Vzz_1e21_V_per_m2": -0.07, "asymmetry": 0.0, "isotope": "27Al", "quadrupole_coupling_size_MHz": 0.231, "highest_NQR_line_MHz": 0.069}}}, "structure": {"cell": {"a": 4.029, "c": 16.047}, "sites": [["Cu", "1a", 0, 0, 0], ["Cu", "2g", 0, 0, 0.2468], ["Au", "1c", 0.5, 0.5, 0], ["Au", "1d", 0.5, 0.5, 0.5], ["Au", "2h", 0.5, 0.5, 0.2483], ["Au", "4i", 0, 0.5, 0.1239], ["Au", "4i", 0, 0.5, 0.3735], ["Al", "1b", 0, 0, 0.5]], "relaxed_in": "r²SCAN", "starting_structure": "a calculated one from the Alexandria database"}, "ground_state": {"method": "r²SCAN", "program": "dft", "energy_above_hull_meV_per_atom": 36, "magnetic_order": "none"}, "notes_on_the_results": {"notes": ["In 10²¹ V/m², Vzz comes out as +0.06 (asymmetry 0.00) at Cu1 and +0.17 (asymmetry 0.00) at Cu2. That isn't given as a value, since it changes much with the k-points.", "At Au1, a coarser mesh of k-points changes the gradient by 8%.", "At Au3, a coarser mesh of k-points changes the gradient by 8%.", "At Au5, a coarser mesh of k-points changes the gradient by 7%.", "By Löwdin's projections in the DFT code, Au2's d orbitals hold 9.69 electrons, and dxy + dx²−y² − (dxz + dyz)/2 − dz² is −0.04, with z along the axis of Vzz; Au4's d orbitals hold 9.76 electrons, and dxy + dx²−y² − (dxz + dyz)/2 − dz² is +0.02, with z along the axis of Vzz; Au5's d orbitals hold 9.72 electrons, and dxy + dx²−y² − (dxz + dyz)/2 − dz² is −0.01, with z along the axis of Vzz. These counts move charge from anions to cations, so they compare only between sites with like neighbours, and to about 0.03 electron. A positive imbalance makes Vzz more positive, but uneven p orbitals, which aren't counted, often outweigh it.", "The gradient at Au1, Au2, Au3, Au4 and Au5 is less sure than the known error says. Those of linear gold(I) were 11 to 38% too small, and those of square-planar gold(III) up to 1.9 mm/s off, most of all where the measured one is near zero.", "At Al, a coarser mesh of k-points may change the gradient by up to a quarter, or by 0.04 × 10²¹ V/m² where it is small."]}, "run_times": {"this_property": ["r²SCAN single point with electric field gradients (16 atoms, 726 k-points): 2.2 min on 4 vCPUs (Intel Xeon).", "r²SCAN single point with electric field gradients on a coarser k-mesh as a check (16 atoms, 324 k-points): 28 s on 4 vCPUs (Intel Xeon).", "r²SCAN single point (16 atoms, 864 k-points): 47 s on 16 vCPUs (Intel Xeon).", "Together these used 23 vCPU-minutes."]}}